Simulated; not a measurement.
{"formula": "MgMo6S8", "space_group": "R-3", "property": "electric field gradients and quadrupole couplings", "method": {"name": "r²SCAN", "program": "dft", "known_error": "In our tests on 74 crystals, 83 quadrupole couplings of various elements lay typically 10% from the measured ones, and within 25% four times in five, though small ones can be far off."}, "notes": ["The gradients are for atoms at rest. Vzz is the tensor's principal value of largest size. A coupling is the size of eQVzz/h, for the isotope's tabulated quadrupole moment Q (Stone, IAEA, INDC(NDS)-0833, 2021). A site's number counts its element's sites in the structure's order."], "caution": "Some of these results are doubtful; see the notes after them.", "structure": {"cell": {"a": 9.354, "c": 10.824}, "sites": [["Mg", "3a", 0, 0, 0], ["Mo", "18f", 0.0171, 0.1723, 0.3969], ["S", "6c", 0, 0, 0.2237], ["S", "18f", 0.011, 0.3834, 0.2532]], "relaxed_in": "r²SCAN", "starting_structure": "a guess, made by putting other elements into another crystal's structure, and relaxing or resizing it with learned potentials"}, "values": {"sites": {"Mg": {"Vzz_1e21_V_per_m2": -3.99, "asymmetry": 0.0, "Vzz_axis": "along c (towards a neighbouring S)", "isotope": "25Mg", "quadrupole_coupling_size_MHz": 19.2, "highest_NQR_line_MHz": 5.76}, "Mo": {"Vzz_1e21_V_per_m2": 3.01, "asymmetry": 0.22, "isotope": "95Mo", "quadrupole_coupling_size_MHz": 1.6, "highest_NQR_line_MHz": 0.477}, "S1": {"Vzz_1e21_V_per_m2": 2.63, "asymmetry": 0.0, "isotope": "33S", "quadrupole_coupling_size_MHz": 4.41, "highest_NQR_line_MHz": 2.2}, "S2": {"Vzz_1e21_V_per_m2": -3.71, "asymmetry": 0.49, "isotope": "33S", "quadrupole_coupling_size_MHz": 6.22, "highest_NQR_line_MHz": 3.23}}}, "ground_state": {"method": "r²SCAN", "program": "dft", "energy_above_hull_meV_per_atom": 31, "magnetic_order": "none"}, "notes_on_the_results": {"notes": ["At Mo, S1 and S2, a coarser mesh of k-points may change the gradient by up to a quarter, or by 0.04 × 10²¹ V/m² where it is small.", "The remaining notes are on the crystal's structure and ground state.", "Another structure of this formula, one from the Materials Project in space group P-1, lies 23 meV per atom below the crystal.", "The ground state's Fermi level lies about 0.4 eV below a gap of about 1.1 eV, with 2 holes between them for every 15 atoms."]}, "run_times": {"this_property": ["r²SCAN single point with electric field gradients, 2 runs (15 atoms): 7 s (324 k-points) and 15 s (686 k-points) on 16 vCPUs (AMD EPYC)."]}}